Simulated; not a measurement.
{"formula": "Zr6PdZn", "space_group": "Pm-3", "property": "relaxed structure and formation energy", "method": {"name": "r²SCAN", "program": "dft", "known_error": "On alloys and other crystals with few anions or none in our tests, it missed measured formation enthalpies by 0.05 eV per atom and volumes by 1.5% on average. Its competing phases and elements may have used any of our builds. Put on one zero, their energies agreed within 0.13 meV per atom in nine of ten, but about one magnetic run in fifty ended in another state."}, "notes": ["A learned potential took the relaxation's first steps, and DFT finished it. No distortion of lower symmetry was looked for, except any that an order of spins or orbitals brings, so the crystal may be unstable against one.", "The hull is built from a list of measured and predicted phases of these elements, in the same method. Most of those were relaxed by a learned potential and then loosely by DFT, which in a few left the potential's cell as it was.", "In our tests the cohesive energies of 22 transition metals missed by 0.4 eV per atom on average, and a compound carries its elements' errors in proportion.", "The states at the Fermi level are averaged over about 0.1 eV.", "The formation energy is relative to ω-Zr (lower in r²SCAN than its usual form), fcc Pd (ferromagnetic in r²SCAN, unlike the real metal; the moments lower that metal by about 10 meV per Pd atom) and hcp Zn."], "caution": "Some of these results are doubtful; see the notes after them.", "values": {"formation_energy_eV_per_atom": -0.204, "energy_above_hull_meV_per_atom": 66, "cohesive_energy_eV_per_atom": 5.17, "band_gap_eV": 0.0, "states_at_fermi_level_per_eV_per_atom": 1.27, "unenhanced_sommerfeld_coefficient_mJ_per_K2_per_mol_of_atoms": 3.0, "density_g_per_cm3": 7.26, "volume_Å3_per_atom": 20.57, "magnetic_order": "ferromagnetic", "kind_of_order_is_decided_in_this_method": false, "net_moment_μB_per_formula_unit": 0.69, "dimensions_of_bonding": 3, "is_polar": false, "nearest_neighbours_Å": {"Zr–Zr": 2.73, "Zr–Pd": 3.06, "Zr–Zn": 3.07}, "neighbours": {"Zr": "10 Zr (1 at 2.73, 1 at 2.75 and 8 at 3.36 Å), 2 Pd at 3.06 Å and 2 Zn at 3.07 Å", "Pd": "12 Zr at 3.06 Å [icosahedron]", "Zn": "12 Zr at 3.07 Å [icosahedron]"}, "lowest_mixture_of_other_formulas": [{"formula": "Zr4PdZn", "space_group": "P4/mmm", "share_of_atoms": 0.75, "formation_energy_eV_per_atom": -0.359, "structure_is_by_analogy": true}, {"formula": "Zr", "share_of_atoms": 0.25}], "energy_above_that_mixture_meV_per_atom": 66}, "structure": {"cell": {"a": 5.48}, "sites": [["Zr", "6f", 0.2487, 0, 0.5], ["Pd", "1a", 0, 0, 0], ["Zn", "1b", 0.5, 0.5, 0.5]], "relaxed_in": "r²SCAN", "before_relaxation": {"source": "a calculated one from the Alexandria database", "space_group": "Pm-3", "cell": {"a": 5.496}, "sites": [["Zr", "6f", 0.2495, 0, 0.5], ["Pd", "1a", 0, 0, 0], ["Zn", "1b", 0.5, 0.5, 0.5]]}}, "notes_on_the_results": {"notes": ["Another structure of this formula, one from Alexandria in space group I4/mmm, lies 35 meV per atom below the crystal. That structure has a formation energy of −0.238 eV per atom and 20.9 Å³ per atom, and is listed with 8 atoms in its primitive cell. On its own mesh of k-points, that structure's gap is zero in r²SCAN.", "The magnetic order is undecided, since the lowest states are too close to rank with confidence. DFT often gives a metal weak moments that the real one lacks, so this one's may not be real."]}, "run_times": {"relaxation_and_ground_state": ["The learned potential PET-MAD, first guess at the structure, which DFT may not use (8 atoms): 12 s on 4 vCPUs (AMD EPYC).", "r²SCAN single point, 8 runs (8 atoms): from 7 s (250 k-points, light settings) to 66 s (9×9×9 k-mesh, spin-polarised) on 4 vCPUs (Intel Xeon), summing to 3.9 min.", "r²SCAN single point, 2 runs (16 atoms, 5×5×5 k-mesh, spin-polarised, light settings): 7 to 9 s each on 16 vCPUs (AMD EPYC).", "r²SCAN relaxation (8 atoms, 250 k-points, spin-polarised, 4 steps): 7 s on 16 vCPUs (AMD EPYC).", "r²SCAN single point with band energies (8 atoms, 9×9×9 k-mesh, bands at 98 k-points, spin-polarised): 12 s on 16 vCPUs (AMD EPYC).", "Together these used 26 vCPU-minutes."]}}